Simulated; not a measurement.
{"reaction": "As(iBu)Cl2 → AsCl2 + iBu", "what": "Loss of iBu from dichloro(isobutyl)arsine as a radical, in the gas", "ligands": {"iBu": "isobutyl"}, "about": "Each species is calculated as one uncharged molecule in vacuum, in its lowest form found, whatever its form in a real solid, liquid or vapour. Molecules are chosen to fill series, and some have never been made.", "series": ["Loss of iBu from M(iBu)Cl2 as a radical, in the gas", "Loss of X from AsCl2X as a radical, in the gas", "Loss of iBu from As(iBu)Z2 as a radical, in the gas"], "method": {"program": "The DFT code, in Gaussian basis sets, with all electrons and scalar relativity (X2C).", "structures": "Shapes, conformers and spins were searched with the learned potential OrbMol-v2. The lowest few of each spin were then relaxed in PBE0-D3(BJ), which also gave the harmonic vibrations. That used x2c-TZVPPall on C and H, and the energies' basis on other atoms.", "energies": "Single points on those structures, each with a search for lower electronic states, in x2c-TZVPPall (quadruple zeta from K on) with added diffuse functions, and with no counterpoise correction. Open shells are unrestricted, and so is a singlet where that lowers it. Each species has the spin that is lowest in ωB97M-V, which is the main method. ωB97M(2) is a double hybrid.", "CCSD(T)": "On restricted Hartree–Fock orbitals, in x2c-TZVPPall, plus MP2's change on going to x2c-QZVPPall with added diffuse functions. Hf to Hg instead have cc-pwCVTZ-PP and cc-pwCVQZ-PP, with core potentials. The valence is correlated, with any shells just under it, and the rest is frozen. It isn't extrapolated to a complete basis.", "thermal_terms": "An ideal gas at 1 bar, of rigid rotors with PBE0-D3(BJ)'s unscaled harmonic vibrations. The entropy of modes under about 100 cm⁻¹ is damped by Grimme's formula. Only one conformer counts, so entropies and free energies of floppy molecules are rough. All the methods share these terms, and the spin–orbit shift.", "charges_and_bond_orders": "Intrinsic charges and spin populations come from the DFT code's own form of intrinsic atomic orbitals, and bond orders are Wiberg–Mayer indices in similar orbitals.", "spin_orbit_coupling": "Only degenerate radicals' first-order lowering is counted, from their PBE0 orbitals, or for a free atom from the DFT code's built-in PBE atom."}, "check_against_measurements": "On 36 measured main-group bond enthalpies (nearly all to H, halogens or alkyls, and none of them to Ga or In), ωB97M-V is off by a mean of 10 kJ/mol (3.1%), and passes the marks that were set beforehand. Its changes between like molecules are 18% off, and 40 of the 40 clear ones have the right sign. The other methods' mean errors are PBE0-D3(BJ) 4.7% on 39, r²SCAN-D4 5.4% on 39, ωB97M(2) 3.3%, CCSD(T) 3.3% on 38. Cases that the two ωB97M functionals were probably fitted to don't count for those.", "check_of_the_search": "Of 139 random reactions that were searched again, with 2.5 times the effort and other random starts, 0 of 263 species and 2 of 32 saddles came out over 4 kJ/mol lower. The largest fall in a barrier was 41 kJ/mol (13%). The reaction enthalpies moved by a mean of 0.1 kJ/mol (0.04%). That leaves out 1 whose repeat hadn't ended.", "products_less_reactants": {"enthalpy_at_298_K_kJ_per_mol": {"ωB97M-V": 256.7, "PBE0-D3(BJ)": 250.5, "r²SCAN-D4": 233.5, "ωB97M(2)": 267.1, "CCSD(T)": 261.9}, "agreement": "The 5 values agree on its sign. They span 34 kJ/mol, or 13% of ωB97M-V's.", "its_parts_kJ_per_mol": {"ωB97M-V electronic energy": 270.2, "spin–orbit shift": 0.0, "PBE0-D3(BJ) zero-point energy": -15.7, "heating to 298 K": 2.2}, "PBE0-D3(BJ)_entropy_at_298_K_J_per_mol_K": 190, "ωB97M-V_Gibbs_energy_at_1_bar_kJ_per_mol": {"298 K": 200, "500 K": 159, "700 K": 119}, "D3(BJ)_dispersion's_part_of_PBE0's_value_kJ_per_mol": 15.6}, "the_broken_bond_in_PBE0-D3(BJ)": {"ligand": "iBu", "distances_Å": {"As–C": 1.962}, "bond_order": 0.96, "relaxed_force_constant_N_per_m": 231, "ligand's_intrinsic_charge_e": -0.11, "ligand's_Bader_charge_e": -0.19, "electronic_energy_to_part_the_unrelaxed_fragments_kJ_per_mol": 292, "their_relaxation_afterwards_kJ_per_mol": {"the rest": -1, "the ligand": -27}}, "ceilings_on_the_rate": {"method": "A rough ceiling, as no path was searched: the equilibrium constant, times the rate at which the two products would rejoin if every collision of hard spheres 5 Å across did so, and at most kT/h. A barrier to rejoining, a change of spin or the need to line up makes the real rate lower, perhaps by powers of ten. It's the forward rate alone, in the high-pressure limit, so a small molecule at a reactor's pressure can be far slower, and a surface far faster. The rates aren't checked against measurements, and an error of 10 kJ/mol changes one 8-fold at 300 °C. The methods share their entropies, whose error can be tenfold too, and isn't in the spread.", "200 °C": {"log10_of_the_rate_per_s": {"ωB97M-V": -8.4, "PBE0-D3(BJ)": -7.7, "r²SCAN-D4": -5.9, "ωB97M(2)": -9.6, "CCSD(T)": -9.0}, "spread_across_methods_in_powers_of_ten": 3.7, "in_ωB97M-V": {"set_by": "the products' parting", "ΔH_kJ_per_mol": 256, "log10_of_the_prefactor_of_exp(−ΔH/RT)_per_s": 19.9}}, "300 °C": {"log10_of_the_rate_per_s": {"ωB97M-V": -3.4, "PBE0-D3(BJ)": -2.9, "r²SCAN-D4": -1.3, "ωB97M(2)": -4.4, "CCSD(T)": -3.9}, "spread_across_methods_in_powers_of_ten": 3.1, "in_ωB97M-V": {"set_by": "the products' parting", "ΔH_kJ_per_mol": 255, "log10_of_the_prefactor_of_exp(−ΔH/RT)_per_s": 19.8}}, "400 °C": {"log10_of_the_rate_per_s": {"ωB97M-V": 0.1, "PBE0-D3(BJ)": 0.5, "r²SCAN-D4": 1.9, "ωB97M(2)": -0.8, "CCSD(T)": -0.3}, "spread_across_methods_in_powers_of_ten": 2.6, "in_ωB97M-V": {"set_by": "the products' parting", "ΔH_kJ_per_mol": 254, "log10_of_the_prefactor_of_exp(−ΔH/RT)_per_s": 19.8}}}, "species": [{"species": "As(iBu)Cl2", "name": "dichloro(isobutyl)arsine", "formula": "C4H9AsCl2", "spin": "singlet", "starts_relaxed": {"by the learned potential": 32, "by DFT, until clearly higher": 3}, "in_PBE0-D3(BJ)": {"bonds_to_the_centre": [{"ligand": "iBu", "count": 1, "distances_Å": {"As–C": 1.962}, "bond_order": 0.96, "relaxed_force_constant_N_per_m": 231, "ligand's_intrinsic_charge_e": -0.11}, {"ligand": "Cl", "count": 2, "distances_Å": {"As–Cl": 2.185}, "bond_order": 0.89, "relaxed_force_constant_N_per_m": 219, "ligand's_intrinsic_charge_e": -0.3}], "angles_degrees": {"C–As–Cl": [96], "Cl–As–Cl": [100]}, "centre's_charge_e": {"intrinsic": 0.73, "Bader": 1.19}, "dipole_moment_D": 3.07, "highest_filled_level_eV": -7.54, "orbital_gap_eV": 6.19, "zero_point_energy_kJ_per_mol": 327.8, "entropy_at_298_K_J_per_mol_K": 423, "strongest_harmonic_infrared_bands_[cm⁻¹,km/mol]": [[383, 61], [402, 39], [3037, 38], [3101, 28], [3124, 62]], "atoms_Å": "As 0.000 0.000 0.000; C -1.810 -1.069 2.553; C -1.602 -2.020 1.383; C -2.731 -3.039 1.304; C -1.490 -1.275 0.059; H -2.723 -0.481 2.417; H -1.905 -1.620 3.490; H -0.979 -0.369 2.672; H -0.665 -2.565 1.541; H -3.691 -2.542 1.141; H -2.575 -3.742 0.484; H -2.804 -3.611 2.231; H -1.355 -1.954 -0.784; H -2.384 -0.671 -0.131; Cl -0.169 0.421 -2.137; Cl 1.596 -1.496 -0.018"}}, {"species": "AsCl2", "name": "arsenic dichloride", "formula": "AsCl2", "spin": "doublet", "⟨S²⟩_in_ωB97M-V": 0.753, "starts_relaxed": {"by the learned potential": 8, "by DFT, until clearly higher": 3}, "in_PBE0-D3(BJ)": {"bonds_to_the_centre": [{"ligand": "Cl", "count": 2, "distances_Å": {"As–Cl": 2.158}, "bond_order": 1.02, "relaxed_force_constant_N_per_m": 240, "ligand's_intrinsic_charge_e": -0.25}], "angles_degrees": {"Cl–As–Cl": [101]}, "centre's_charge_e": {"intrinsic": 0.51, "Bader": 0.94}, "centre's_intrinsic_spin_population": 0.87, "dipole_moment_D": 1.55, "highest_filled_level_eV": -6.62, "orbital_gap_eV": 3.27, "zero_point_energy_kJ_per_mol": 5.9, "entropy_at_298_K_J_per_mol_K": 300, "strongest_harmonic_infrared_bands_[cm⁻¹,km/mol]": [[161, 1], [402, 94], [425, 27]], "atoms_Å": "As 0.000 0.000 0.000; Cl -0.636 -0.340 2.035; Cl 1.791 -1.202 -0.069"}}, {"species": "iBu", "name": "isobutyl radical", "formula": "C4H9", "smiles": "[CH2]C(C)C", "spin": "doublet", "⟨S²⟩_in_ωB97M-V": 0.753}], "run_times": ["search over shapes, conformers and spins, with the learned potential OrbMol-v2, 3 runs (3 to 16 atoms): 11 to 52 s each on 4 vCPUs (AMD EPYC, Intel Xeon).", "PBE0-D3(BJ) relaxations and vibrations, in the DFT code (16 atoms): 155 s on 8 vCPUs (AMD EPYC).", "single points in four functionals, with PBE0's charges and bond orders, in the DFT code (16 atoms): 97 s on 8 vCPUs (AMD EPYC).", "PBE0-D3(BJ) relaxations and vibrations, in the DFT code, 2 runs (3 to 13 atoms): 43 to 106 s each on 4 vCPUs (AMD EPYC).", "single points in four functionals, with PBE0's charges and bond orders, in the DFT code, 2 runs (3 to 13 atoms): 32 to 35 s each on 4 vCPUs (AMD EPYC).", "CCSD(T) in a triple-zeta basis, and MP2 in a quadruple-zeta one, in the DFT code (16 atoms): 264 s on 16 vCPUs (AMD EPYC).", "CCSD(T) in a triple-zeta basis, and MP2 in a quadruple-zeta one, in the DFT code (3 atoms): 23 s on 4 vCPUs (AMD EPYC).", "CCSD(T) in a triple-zeta basis, and MP2 in a quadruple-zeta one, in the DFT code (13 atoms): 80 s on 8 vCPUs (AMD EPYC).", "PBE0-D3(BJ) single points of the two unrelaxed fragments, in the DFT code (3 atoms): 5 s on 4 vCPUs (AMD EPYC)."]}